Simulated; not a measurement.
{"series": "CHCCHO* → CHCCH* + O*, on the clean faces of conductors", "what_changes": "the face", "about": "These values are gathered from the members' own records, and the series may have further members that aren't given here. A pair of members is compared in the methods that have both. The methods disagree on it if two put it in opposite orders, each by more than any stated margin, and it's otherwise too close to tell if one is within that margin. Signs are counted likewise. A percentage is null where the mean size is within the margin. Agreement between methods doesn't show that they're right.", "quantities": [{"quantity": "the reaction's energy, in eV", "methods_and_checks": ["Plane-wave PAW DFT. rev-vdW-DF2 made the structures and vibrations, from starts that learned potentials proposed, and r²SCAN+rVV10, optB88-vdW and RPBE are single points on those structures. optB88-vdW is close kin to rev-vdW-DF2, so their agreement shows little, and RPBE has no dispersion, so it binds large fragments too weakly. A star marks what is adsorbed. Each fragment is alone in its cell on a clean face, where a film that grows is crowded and rough. Energies are electronic, with no zero-point energy unless they say so. Against 9 binding energies of H, O and small molecules on Ru, Rh and Ir, derived from measurements, the mean absolute error was 0.33 eV (29% of the mean size) in rev-vdW-DF2, 0.49 (43%) in r²SCAN+rVV10, 0.33 (29%) in optB88-vdW and 0.29 (25%) in RPBE. In rev-vdW-DF2, all of them were too strong. RPBE's error is mostly that of NH₃ and two alkanes, which it binds too weakly or not at all. In rev-vdW-DF2, 7 differences between them of over 0.2 eV (0.61 on average) were 25% off, and 100% had the right sign. So rev-vdW-DF2 missed our pass mark (0.2 eV and 25%, with differences under 50% off and 85% right in sign). Trends between faces are barely tested. No measured case had a halogen, a precursor or a large ligand, or was on Mo or a compound."], "members": [{"member": "Cu(111)", "rev-vdW-DF2": 0.74, "r²SCAN+rVV10": 0.51, "optB88-vdW": 0.72, "RPBE": 0.95}, {"member": "Rh(100)", "rev-vdW-DF2": 0.19, "r²SCAN+rVV10": 0.14, "optB88-vdW": 0.2, "RPBE": 0.22}], "agreement": {"margin": 0.05, "all methods but RPBE": {"on_each_member's_sign": {"agree": 2, "disagree": 0}, "on_each_pair's_order": {"agree": 1, "disagree": 0}}, "all methods": {"on_each_member's_sign": {"agree": 2, "disagree": 0}, "on_each_pair's_order": {"agree": 1, "disagree": 0}}, "r²SCAN+rVV10 against rev-vdW-DF2": {"on_each_member's_sign": {"agree": 2, "disagree": 0}, "on_each_pair's_order": {"agree": 1, "disagree": 0}, "mean_difference": -0.14, "mean_absolute_difference_as_percent_of_the_mean_size": 30.1, "mean_absolute_difference_in_changes_between_members_as_percent_of_their_mean_size": 32.7}, "optB88-vdW against rev-vdW-DF2": {"on_each_member's_sign": {"agree": 2, "disagree": 0}, "on_each_pair's_order": {"agree": 1, "disagree": 0}, "mean_difference": -0.005, "mean_absolute_difference_as_percent_of_the_mean_size": 3.2, "mean_absolute_difference_in_changes_between_members_as_percent_of_their_mean_size": 5.5}, "RPBE against rev-vdW-DF2": {"on_each_member's_sign": {"agree": 2, "disagree": 0}, "on_each_pair's_order": {"agree": 1, "disagree": 0}, "mean_difference": 0.12, "mean_absolute_difference_as_percent_of_the_mean_size": 25.8, "mean_absolute_difference_in_changes_between_members_as_percent_of_their_mean_size": 32.7}}}, {"quantity": "the barrier, as the rise from the reactants to the highest of them, the top and the products, in eV", "methods_and_checks": ["Plane-wave PAW DFT. rev-vdW-DF2 made the structures and vibrations, from starts that learned potentials proposed, and r²SCAN+rVV10, optB88-vdW and RPBE are single points on those structures. optB88-vdW is close kin to rev-vdW-DF2, so their agreement shows little, and RPBE has no dispersion, so it binds large fragments too weakly. A star marks what is adsorbed. Each fragment is alone in its cell on a clean face, where a film that grows is crowded and rough. Energies are electronic, with no zero-point energy unless they say so. Against 15 barriers of small molecules on Ru, Rh, Ir and NiAl, derived from measurements (three are those of functionals that match molecular beams, one of them RPBE), the mean absolute error was 0.41 eV (46% of the mean size) in rev-vdW-DF2, 0.50 (55%) in r²SCAN+rVV10, 0.35 (39%) in optB88-vdW and 0.16 (18%) in RPBE. On average rev-vdW-DF2 put the 7 from the gas 0.56 eV (77%) too low, the 5 splittings on the surface 0.29 eV (31%) too low and the 3 recombinations 0.28 eV (22%) too high. In rev-vdW-DF2, 29 differences between them of over 0.2 eV (0.87 on average) were 58% off, and 86% had the right sign. So rev-vdW-DF2 missed our pass mark (0.2 eV and 25%, with differences under 50% off and 85% right in sign). RPBE met it. Trends between faces are barely tested. No measured case had a halogen, a precursor or a large ligand, or was on Mo or a silicide."], "members": [{"member": "Cu(111)", "rev-vdW-DF2": 1.73, "r²SCAN+rVV10": 1.69, "optB88-vdW": 1.7, "RPBE": 1.95}, {"member": "Rh(100)", "rev-vdW-DF2": 1.14, "r²SCAN+rVV10": 1.24, "optB88-vdW": 1.12, "RPBE": 1.15}], "agreement": {"margin": 0.05, "all methods but RPBE": {"on_each_member's_sign": {"agree": 2, "disagree": 0}, "on_each_pair's_order": {"agree": 1, "disagree": 0}}, "all methods": {"on_each_member's_sign": {"agree": 2, "disagree": 0}, "on_each_pair's_order": {"agree": 1, "disagree": 0}}, "r²SCAN+rVV10 against rev-vdW-DF2": {"on_each_member's_sign": {"agree": 2, "disagree": 0}, "on_each_pair's_order": {"agree": 1, "disagree": 0}, "mean_difference": 0.03, "mean_absolute_difference_as_percent_of_the_mean_size": 4.9, "mean_absolute_difference_in_changes_between_members_as_percent_of_their_mean_size": 23.7}, "optB88-vdW against rev-vdW-DF2": {"on_each_member's_sign": {"agree": 2, "disagree": 0}, "on_each_pair's_order": {"agree": 1, "disagree": 0}, "mean_difference": -0.025, "mean_absolute_difference_as_percent_of_the_mean_size": 1.7, "mean_absolute_difference_in_changes_between_members_as_percent_of_their_mean_size": 1.7}, "RPBE against rev-vdW-DF2": {"on_each_member's_sign": {"agree": 2, "disagree": 0}, "on_each_pair's_order": {"agree": 1, "disagree": 0}, "mean_difference": 0.115, "mean_absolute_difference_as_percent_of_the_mean_size": 8.0, "mean_absolute_difference_in_changes_between_members_as_percent_of_their_mean_size": 35.6}}}]}